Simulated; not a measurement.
{"capacitor": "A film of wurtzite Ga₀.₆₇Sc₀.₃₃N (0001), 8 cation planes thick, at the polar bulk's lattice, between N-ended MoN(0001) electrodes", "model": "It's a periodic stack at 0 K, which starts as one domain with abrupt, coherent interfaces, though the search may move their outermost anions. One slab of the electrode joins the film's top to the next image's bottom, which shorts the capacitor. The cell's area is 28.4 Å², each plane has 3 of the film's cations, and the electrodes are strained onto it. The alloy is one ordered arrangement, with the same composition in every layer, and its rarer cations in zigzag chains of neighbours across the film, so its gap can differ from a random alloy's. Unless a change is named, the film starts stoichiometric, in whole bilayers. Polarisation is counted from the flat, layered form's, so it points to the metal-polar face.", "method": "Plane-wave PAW DFT in VASP 6.6.1 at 520 eV, with 5 irreducible k-points, Gaussian smearing of 0.15 eV and no spin. For each face the learned potential PET-MAD proposed structures, from a basin-hopping search of the registry and the outermost atoms' places, at one orientation of the electrode. Where it found several low ones, they were ranked by three DFT steps each, in a film of 6 cation planes whose middle was held as in the bulk. The whole stack's atoms and its third cell vector were then relaxed in r²SCAN+rVV10, with PET-MAD proposing the steps. Every other method is a single point on that structure. A barrier is the distance from the Fermi level to the film's band edge, extrapolated to its outermost cations along the straight line of the electrostatic potential at its middle's atoms, whose slope is the field. In a polar (001) fluorite that line is fitted with a tail from each face, which falls to 31% a plane, so its field is the one that the middle would have without the faces' distortions. r²SCAN+rVV10's edges are those of a crystal that repeats the film's middle, on a Γ-centred mesh and without spin–orbit coupling. Each other method's edges are those, moved by its difference from r²SCAN+rVV10 in the bulk. r²SCAN+rVV10, PBEsol, LDA and RPBE, whose gaps are too small, are each self-consistent in the whole stack. The values with HSE06's edges keep r²SCAN+rVV10's potential and Fermi level in the stack. The polarisation is the Berry phase of the crystal that repeats the middle, and the displacement field adds the electrons' response to the film's field, by PBEsol's optical permittivity. A layer's offset is null where it lacks a fifth or more of the bulk's anions. A contact is a pair within 1.2 times the sum of its covalent radii, and isn't a bond where anions lie between two metals.", "known_errors": "These ideal interfaces miss our marks against measured ones, which are rough, oxidised and full of defects. Our 52 barriers with HSE06's edges are a mean of 0.6 eV (28%) off, counting three that we couldn't calculate as wholly wrong, and their changes between electrodes 0.47 eV (94%), with 71% of signs right. In GaN the Fermi level always came out too near the valence band, by up to 1.2 eV. In our own tests, HSE06 in the whole stack differed from its edges alone by a mean of 0.15 eV, and by up to 0.7 (25%). An electrode twice as thick moved two stacks' barriers by up to 0.07 eV (3%), and Quantum ESPRESSO matched VASP's PBEsol barriers to a mean of 0.01 eV (under 1%). The barriers' changes on switching also miss our mark. Eight are a mean of 0.7 eV (130%) from measured ones, which is worse than guessing no change. SrRuO₃'s screening length on BaTiO₃ is 2.1 and 3.4 times two measured ones. An electrode twice as thick moved two stacks' changes by 0.05 eV (14 and 10%). Faces of nearly the same energy can have very different barriers, and the search can miss a lower one. Between HfO₂, Hf₀.₅Zr₀.₅O₂ and ZrO₂ on one electrode, beyond the usual shift between those films, 30% of the barriers differed by over 0.25 eV (14% of their mean), and the worst by 2.5 eV, which can reverse the change on switching. So such a difference may come from the face that was found, and not from the film or electrode.", "numerical_checks": "The relaxation took 5 DFT points, and left a largest force of 0.019 eV/Å. A single point with spin ended with no moment over 0.05 µB. A finer k-mesh moves PBEsol's barriers by up to 0.011 eV (0.4% of its gap), and the voltage across the film from -0.217 to -0.207 V (by 5%).", "doubts": ["Some of these results are doubtful; see the notes after them."], "the_film's_bulk": {"lattice": "stress-free", "atoms_in_its_cell": 12, "that_cell's_r²SCAN+rVV10_edges_A": [5.725, 5.725, 5.174], "angles_deg": [90.0, 90.0, 120.0], "gaps_eV": {"r²SCAN+rVV10": 3.49, "PBEsol": 3.05, "LDA": 3.09, "RPBE": 3.19, "HSE06": 4.32}, "the_polar_phase's_r²SCAN+rVV10_polarisation_across_the_film_uC_per_cm2": 114.9, "its_PBEsol_optical_permittivity": 6.32}, "the_electrodes": {"crystal": "NiAs-type MoN", "face": "N-ended MoN(0001)", "r²SCAN+rVV10_bulk_a_b_c_A": [2.852, 2.852, 5.681], "principal_strains_to_fit_the_film_percent": [0.4, 0.3], "atomic_planes": 7, "atoms_in_its_first_plane": {"N": 4}}, "on_switching": {"about": "The downward state is the upward one inverted. Each polarity has its own lowest interfaces, so these include any change in their bonding or registry, which a real electrode may not follow. The effective screening length is ε₀ times the barrier's change over the displacement field's, and is negative where that bonding outweighs the imperfect screening.", "either_electrode": {"electron_barrier_with_the_polarisation_pointing_away_less_towards_it_eV": {"r²SCAN+rVV10": 0.23, "PBEsol": 0.22, "LDA": 0.22, "RPBE": 0.23, "the_methods_agree_in_sign": "yes", "PBEsol_on_a_finer_k-mesh": 0.21}, "r²SCAN+rVV10_effective_screening_length_A": 0.009}}, "polarised_upwards": {"outcome": "It stays polar, with 99% of the bulk's polarisation across its middle.", "between_the_outermost_cation_planes_A": 18.12, "barriers_at_the_bottom_and_top_eV": {"HSE06's edges on r²SCAN+rVV10's line-up": {"for_electrons": [3.24, 3.01], "for_holes": [1.06, 1.29]}, "r²SCAN+rVV10": {"for_electrons": [2.91, 2.68], "for_holes": [0.55, 0.78]}, "PBEsol": {"for_electrons": [2.5, 2.28], "for_holes": [0.53, 0.74]}, "LDA": {"for_electrons": [2.55, 2.33], "for_holes": [0.52, 0.74]}, "RPBE": {"for_electrons": [2.63, 2.41], "for_holes": [0.53, 0.75]}, "PBEsol_on_a_finer_k-mesh": {"for_electrons": [2.5, 2.29], "for_holes": [0.53, 0.73]}}, "upward_field_in_the_film_MV_per_cm": {"r²SCAN+rVV10": -1.3, "PBEsol": -1.2, "LDA": -1.2, "RPBE": -1.2}, "r²SCAN+rVV10_in_the_middle": {"upward_polarisation_of_its_structure_at_no_field_uC_per_cm2": 113.5, "upward_displacement_field_uC_per_cm2": 112.8, "strain_across_the_film_percent": 0.0}, "r²SCAN+rVV10_cation_planes_from_the_bottom": {"height_A": [0.0, 2.55, 5.16, 7.76, 10.34, 12.91, 15.48, 18.12], "cations'_offset_above_their_layer's_anions_A": [0.5, 0.56, 0.58, 0.58, 0.57, 0.56, 0.57, 0.63], "that_offset_in_the_bulk_A": [0.58, 0.58, 0.58, 0.58, 0.58, 0.58, 0.58, 0.58], "states_at_the_Fermi_level_per_eV_and_cation": [0.02, 0.0097, 0.0026, 0.001, 0.00086, 0.0015, 0.0065, 0.0079], "cations'_mean_Bader_charge_e": [1.72, 1.71, 1.7, 1.7, 1.69, 1.7, 1.7, 1.73]}, "r²SCAN+rVV10_interfaces": {"bottom": {"outermost_cations_to_the_electrode's_first_plane_A": 2.23, "that_plane's_buckling_A": 0.19, "outermost_non-metals'_heights_beyond_those_cations_A": {"N": [-0.1, 0.78, 0.8]}, "contacts_from_the_film_to_the_electrode": [{"pair": "N–N", "per_nm2": 7.0, "shortest_and_mean_A": [1.39, 1.39]}, {"pair": "Sc–N", "per_nm2": 3.5, "shortest_and_mean_A": [2.15, 2.15]}, {"pair": "Sc–Mo", "per_nm2": 10.6, "shortest_and_mean_A": [3.62, 3.72]}], "Bader_charge_of_the_electrode's_nearer_half_e_per_nm2": -1.87, "outermost_non-metals'_mean_Bader_charges_e": {"N": -1.19}, "search": "Of 192 structures relaxed on PET-MAD, no other was distinct and low enough to try in DFT."}, "top": {"outermost_cations_to_the_electrode's_first_plane_A": 1.98, "that_plane's_buckling_A": 0.06, "outermost_non-metals'_heights_beyond_those_cations_A": {"N": [-0.63, -0.62, -0.62]}, "contacts_from_the_film_to_the_electrode": [{"pair": "Ga–N", "per_nm2": 3.5, "shortest_and_mean_A": [1.99, 1.99]}, {"pair": "Sc–N", "per_nm2": 10.6, "shortest_and_mean_A": [2.33, 2.35]}, {"pair": "Sc–Mo", "per_nm2": 3.5, "shortest_and_mean_A": [2.98, 2.98]}], "Bader_charge_of_the_electrode's_nearer_half_e_per_nm2": -5.08, "outermost_non-metals'_mean_Bader_charges_e": {"N": -1.63}, "search": "PET-MAD relaxed 192 structures, and DFT tried 2. In J/m² over the chosen one they had 0.01, 0.00 in r²SCAN+rVV10, roughly, and -0.01, 0.00 on PET-MAD."}}, "r²SCAN+rVV10_structure": {"formula": "N40Sc8Ga16Mo12", "cell_A": [[5.725, 0.0, 0.0], [-2.862, 4.958, 0.0], [1.607, 1.742, 30.496]], "atoms_x_y_z_A": "N 0.30 4.91 -4.97; N -2.53 4.90 -4.88; N -1.14 2.43 -4.87; N 1.72 2.43 -4.79; Mo 4.59 0.76 -3.55; Mo 1.75 0.77 -3.47; Mo 3.18 3.28 -3.46; Mo 0.29 3.29 -3.46; N 0.31 4.93 -2.31; N -2.55 4.94 -2.30; N -1.13 2.31 -2.16; N 1.72 2.62 -2.12; N -1.09 1.99 -0.80; N 1.75 2.98 -0.78; Sc 5.68 0.01 -0.18; Ga -0.01 3.33 0.09; Ga 2.87 1.65 0.09; N 1.94 0.01 0.10; N 5.53 0.01 1.99; N 0.12 3.13 1.99; N 2.98 1.85 1.99; Sc 1.91 0.01 2.36; Ga -0.95 1.67 2.65; Ga 1.91 3.31 2.65; N -1.01 1.75 4.58; N 2.00 0.01 4.58; N 1.86 3.22 4.58; Sc 5.71 0.01 5.15; Ga 0.00 3.31 5.17; Ga 2.86 1.67 5.17; N 0.07 3.23 7.13; N 2.93 1.75 7.13; N 5.67 0.01 7.28; Ga -0.95 1.70 7.75; Ga 1.91 3.28 7.75; Sc 1.97 0.01 7.77; N 4.69 1.76 9.70; N 1.83 3.21 9.70; N 1.98 0.01 9.90; Sc 5.65 0.01 10.31; Ga 0.00 3.26 10.35; Ga 2.87 1.71 10.35; N 0.08 3.19 12.30; N 2.95 1.79 12.30; N 5.62 0.01 12.45; Sc 1.98 0.01 12.80; Ga 1.90 3.27 12.95; Ga -0.96 1.70 12.97; N 2.03 0.01 14.90; N 1.83 3.20 14.90; N 4.70 1.77 14.93; Sc 2.86 4.95 15.38; Ga 2.84 1.66 15.52; Ga 0.00 3.33 15.53; N 2.78 4.96 17.49; N 0.03 3.27 17.50; N 2.87 1.73 17.50; Ga 4.76 1.66 17.88; Ga 1.90 3.32 18.07; Sc 1.89 0.01 18.41; N 1.92 3.34 20.06; N 0.52 0.85 20.11; N -0.97 3.37 20.11; N 3.33 0.82 20.12; Mo 4.78 0.04 21.31; Mo 0.48 2.51 21.31; Mo 3.35 2.50 21.32; Mo 1.92 0.03 21.40; N 1.92 3.35 22.65; N 0.46 0.87 22.73; N -0.94 3.32 22.75; N 3.34 0.86 22.79; Mo 0.59 2.52 24.15; Mo 3.28 2.61 24.17; Mo 1.97 4.91 24.18; Mo 1.80 0.03 24.20"}}, "notes_on_the_results": {"doubts": ["In this stack, the bottom electrode's plane 1, counted from the film, slid over the next by 1.6 Å, out of its crystal's stacking.", "In this stack, the top electrode's plane 1, counted from the film, slid over the next by 1.7 Å, out of its crystal's stacking."]}, "run_times": ["r²SCAN+rVV10 relaxation of the film's bulk crystal in VASP (12 atoms): 2,626 s on 32 vCPUs (AMD EPYC).", "r²SCAN+rVV10, PBEsol, LDA, RPBE, TASK band edges of the film's bulk crystal in VASP (12 atoms): 239 s on 32 vCPUs (AMD EPYC).", "HSE06 band edges of the film's bulk crystal in VASP (12 atoms): 3,749 s on 32 vCPUs (AMD EPYC).", "r²SCAN+rVV10 Berry phases and PBEsol optical permittivity of the film's bulk crystal in VASP (12 atoms): 886 s on 32 vCPUs (AMD EPYC).", "r²SCAN+rVV10 relaxation of an electrode's bulk crystal in VASP (4 atoms): 337 s on 16 vCPUs (Intel Xeon).", "search for an interface's structure with the learned potential PET-MAD, 2 runs (52 atoms): 305 to 388 s each on 32 vCPUs (AMD EPYC).", "first relaxation of a capacitor with the learned potential PET-MAD, 3 runs (64 to 76 atoms): 15 to 16 s each on 8 vCPUs (AMD EPYC).", "r²SCAN+rVV10 relaxation of a capacitor in VASP, with steps from PET-MAD, 3 runs (64 to 76 atoms): 908 to 1,996 s each on 32 vCPUs (AMD EPYC, Intel Xeon).", "r²SCAN+rVV10 single point of a capacitor in VASP, with Bader charges by critic2 (76 atoms): 485 s on 32 vCPUs (AMD EPYC).", "PBEsol, LDA, RPBE single points of a capacitor in VASP (76 atoms): 396 s on 32 vCPUs (Intel Xeon).", "PBEsol single point of a capacitor in VASP (76 atoms): 453 s on 32 vCPUs (AMD EPYC).", "r²SCAN+rVV10 single point of a capacitor with spin in VASP (76 atoms): 782 s on 32 vCPUs (AMD EPYC).", "r²SCAN+rVV10 band edges and Berry phase of a crystal that repeats the film's middle in VASP (12 atoms): 80 s on 32 vCPUs (AMD EPYC)."]}